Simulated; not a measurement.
{"property": "adsorption energy", "adsorbate": "XeF2", "adsorbate_name": "xenon difluoride", "adsorbate_formula": "F2Xe", "surface": "Ir(111), with a quarter layer of O in fcc hollows (2×2)", "series": ["Adsorption of fluorinating gases on Ir(111), with a quarter layer of O in fcc hollows (2×2), changing the gas", "Adsorption of XeF2 on metals with adsorbed O, changing the metal, with its usual cover of O"], "definition": "The energy of the slab with one adsorbate, less those of the relaxed clean slab and the free adsorbate, so that a negative one means binding. It has no zero-point, thermal or spin–orbit term.", "method": "Plane-wave PAW DFT, with a dipole correction and Gaussian smearing of 0.2 eV, extrapolated to none. r²SCAN+rVV10 relaxed the slabs at a cutoff of 570 eV with a shifted 2×2 mesh, and their energies are single points with a shifted 3×3 mesh. rev-vdW-DF2 and vdW-DF2 each relaxed the lowest structure and its references again, with no search of its own (so a looser form may be lower in it) and with the slab scaled to its own lattice, at 510 eV (570 for vdW-DF2). The free adsorbate is in a box, at Γ with 0.01 eV of smearing. The DFT code's cutoffs are the middle of a smooth edge, and its single points have its search for lower electronic states. The slab's runs have no spin.", "slab": "The slab was cut from the bulk crystal, with 4 atomic layers. The lowest 2 are held at the bulk's places. Its cell has 64 Ir and 4 O, and one adsorbate on one side, which is 0.98 per nm².", "search": "The learned potential PET-MAD with D3 and another learned potential proposed poses from 208 starts and 24 further moves. DFT took a few steps in 12 trials, and went on to relax 4. The search was for the whole molecule, and didn't look for its reactions, whose products may lie much lower. Starts were put in contact, so a barrier may lie between the gas and a structure here.", "known_errors": "This sort of face wasn't checked against measurements. On others r²SCAN+rVV10 mostly bound small adsorbates too strongly, with mean errors of 23% for atoms, radicals and CO on bare metals, 31% for other molecules there and 41% on bare conducting compounds. Against the RPA on its own structures, on Cu, Ru, Mo and TiN, r²SCAN+rVV10 bound molecules more strongly by 0.42 eV on average (44%, in 38 cases), and atoms and radicals by 0.45 eV (12%, in 17). rev-vdW-DF2 did so by 21% and 13%. In 70 random cases, two searches that were at least as thorough as this one differed by over 0.05 eV in five (by up to 1.2 eV, or about 50%), and in a sixth only one of them found a minimum with the molecule whole. So a lower structure is missed in a few per cent or more. In 25 cases, 1.3 to 2 times the area moved the energy by 0.02 eV on average (1%), and 0.19 at most. On ten metallic faces two more held layers moved CO's and O's energies by 0.06 eV on average (2%), and by 0.13 at most. ", "adsorption_energy_eV": {"r²SCAN+rVV10": -0.47, "rev-vdW-DF2": -0.32, "vdW-DF2": -0.31}, "agreement": "The 3 functionals agree on the sign. They span 0.16 eV, or 34% of r²SCAN+rVV10's value.", "lower_product_from_another_start": {"about": "So in r²SCAN+rVV10 the whole adsorbate is at best metastable. The barrier to this wasn't calculated and may be high, and other products may lie lower.", "binding": "It is split into Xe (bonded to the surface's Ir) and 2 × F (bonded to the surface's Ir). Within the adsorbate 2 Xe–F bonds opened.", "energy_from_the_same_zero_eV": {"r²SCAN+rVV10": -4.5, "rev-vdW-DF2": -3.9, "vdW-DF2": -3.89}}, "in_r²SCAN+rVV10": {"geometry": {"about": "A bond here is a distance within 0.4 Å of the sum of two covalent radii, or 0.3 Å with H, and a partial one within about 0.7 Å.", "binding": "Its Xe is near enough to the surface's Ir for a long or partial bond.", "bonds_to_the_surface": {"adsorbate Xe (which had bonds to 2 F) to surface Ir": {"ang": [3.36], "bond_index_ICOBI": [null]}}, "height_of_its_lowest_F_over_the_outermost_O_ang": 1.76, "its_most_changed_bonds_free_and_adsorbed_ang": {"Xe–F": [[1.993, 2.005], [1.993, 1.989]]}, "angles_free_and_adsorbed_deg": {"at its bonded Xe": [[180.0], [179.5]]}, "largest_move_in_the_slab_but_for_H_ang": {"Ir": 0.01}, "shortest_distance_to_its_periodic_images_ang": 7.2}, "parts_of_the_energy_eV": {"straining_the_slab": 0.0, "straining_the_adsorbate": 0.0, "joining_the_two_in_those_shapes": -0.47}, "rVV10's_term_within_the_whole_eV": -0.33, "bader_charges_e": {"net_on_the_adsorbate's_atoms": -0.01, "at_its_closest_bonds_before_and_after": {"adsorbate Xe (which had bonds to 2 F)": [1.21, 1.21], "surface Ir": [-0.06, -0.08]}}, "dipole_of_the_free_adsorbate_debye": 0.0, "work_function_clean_and_covered_eV": [5.76, 5.54], "d_band_centre_of_the_clean_site_from_the_fermi_level_eV": {"Ir": -2.27}, "vibrations": {"about": "Harmonic and unscaled. The slab is fixed. Modes against the surface are rough, and those under 100 cm⁻¹ aren't listed.", "free_per_cm": [549, 508, 209, 208], "adsorbed_per_cm": [531, 487, 208, 204], "change_of_zero_point_energy_on_adsorption_eV": 0.01}, "structure": {"about": "In Å, from the slab's nearest atom, with z along the outward normal.", "cell_ang": [[10.844, 0.0, 0.0], [-5.422, 9.391, 0.0], [0.0, 0.0, 29.0]], "adsorbate": ["Xe -3.00 -1.93 2.08", "F -4.89 -2.53 1.77", "F -1.12 -1.36 2.40"], "nearest_atoms_of_the_slab": ["O 0.00 0.00 0.00", "O -5.42 0.00 0.01", "Ir -5.43 -1.64 -1.19", "Ir -4.14 -3.89 -1.19", "Ir -2.72 -1.57 -1.25", "O -2.72 -4.70 0.02", "Ir -6.72 -3.89 -1.19", "Ir 0.00 -1.64 -1.18", "Ir -1.30 -3.89 -1.19", "Ir -1.42 0.82 -1.18"]}}, "as_the_other_functionals_relaxed_it": {"rev-vdW-DF2": {"lattice_longer_by_percent": 0.6, "binding": "No atom of it is within bonding distance of the surface, and it has no ordinary hydrogen bond.", "distance_from_its_Xe_to_Ir_ang": 3.56}, "vdW-DF2": {"lattice_longer_by_percent": 4.0, "binding": "No atom of it is within bonding distance of the surface, and it has no ordinary hydrogen bond.", "distance_from_its_Xe_to_Ir_ang": 3.95}}, "orbital_levels_from_the_vacuum_eV": {"about": "An empty level within 1.2 eV of the vacuum is left out.", "r²SCAN+rVV10": {"free_adsorbate": {"highest_filled": -8.55, "lowest_empty": -3.85}}}, "runs_below": "They are those on the slab with its adsorbate, and any that ran out of memory. The references' had like inputs, and are left out with their warnings. The first steps were stopped after six on purpose, which the DFT code can call a failure.", "run_times": ["relaxations with a learned potential, and not DFT (71 atoms): 15 s on one shared H100.", "search for poses with the learned potential PET-MAD-S 1.6.0 and D3 (71 atoms): 552 s on 16 vCPUs (AMD EPYC).", "r²SCAN+rVV10 first steps from several poses in the DFT code, 4 runs (71 atoms): 413 to 829 s each on 8 vCPUs (AMD EPYC).", "r²SCAN+rVV10 relaxation, 2 runs (71 atoms): 95 to 169 s each on 8 vCPUs (AMD EPYC).", "r²SCAN+rVV10 forces at displaced structures, for vibrations, in the DFT code, 2 runs (71 atoms): 1,291 to 4,334 s each on 8 vCPUs (AMD EPYC, Intel Xeon).", "r²SCAN+rVV10 single point, 4 runs (71 atoms): 365 to 1,064 s each on 8 vCPUs (AMD EPYC).", "rev-vdW-DF2 relaxation, 2 runs (71 atoms): 149 to 339 s each on 8 vCPUs (Intel Xeon).", "rev-vdW-DF2 single point, 2 runs (71 atoms): 98 to 110 s each on 8 vCPUs (AMD EPYC).", "vdW-DF2 relaxation, 2 runs (71 atoms): 246 to 979 s each on 8 vCPUs (Intel Xeon).", "vdW-DF2 single point, 2 runs (71 atoms): 57 to 204 s each on 16 vCPUs (AMD EPYC, Intel Xeon)."]}